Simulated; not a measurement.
{"material": "amorphous Si₇₁Sr₁₅Al₁₄ oxynitride with 50% N", "family": "silicate glasses and oxynitrides", "design": {"base": "Si", "second": "Al", "second_percent": 14, "third": "Sr", "third_percent": 15, "fourth": null, "fourth_percent": 0, "nitrogen": 50}, "nominal_atomic_percent": {"Al": 5.78, "N": 29.37, "O": 29.37, "Si": 29.29, "Sr": 6.19}, "method": "One cell of this glass, which learned potentials quenched from the melt and DFT then relaxed. One cell's values scatter about the glass's. Springs kept the hot anions from pairing. So fast a quench leaves more disorder than a real glass has, and the composition may really crystallise or unmix. VASP then calculated the cells in r²SCAN+rVV10 at one k-point, without spin. A cell counts as relaxed if no force is over 0.15 eV/Å. A learned potential proposes how the ions follow a strain or a field, and directions in which it slides are pinned. That can leave one cell's modulus a fifth too high. The moduli are Voigt's averages, an upper bound. Neighbours are counted within 1.32 times the cation's usual distance to its three nearest anions, and their means are over the cations. The mean bond length averages each kind of bond's median. The formation energy is from the elements' crystals and molecules, whose runs had their own cutoff and k-meshes, with no correction. The electrons' responses are plain r²SCAN's. The spectrum is of independent electrons on a finer mesh, with the empty bands raised by HSE06's shift. Tauc's line is fitted where α is 30,000 to 200,000 per cm, and no gap is given where it ends well below the cells' lowest transitions. The index is at 633 nm, from ε∞ in a finite field, with that spectrum's dispersion.", "check_against_measurements": {"summary": "Against measurements on dense films and bulk glasses of oxides and oxynitrides, this method's mean error, and its root-mean-square error in a change, were: density 1% low and 5% (45 cases); Young's modulus 18% low and 21% (29 cases); index 1% high and 3% (34 cases); dielectric constant κ 3% low and 37% (76 cases); Tauc gap 13% low and 23% (31 cases, and 1 with no value). Over amorphous materials of all sorts, they were 1% high and 2% for 50 bond lengths, and 1% high and 13% for 53 coordination numbers. No formation energy or thermal conductivity was compared.", "properties": {"density": {"bar": "met", "least_change_taken_as_resolved": "12%"}, "Young's modulus": {"bar": "missed, with an error in a change of 21% (23% among films), against a bar of 11% and 64% for predicting no change", "least_change_taken_as_resolved": "26%"}, "refractive index": {"bar": "missed, with an error in a change of 4.1% among films, against a bar of 3.5% and 19% for predicting no change", "least_change_taken_as_resolved": "7%"}, "dielectric constant κ": {"bar": "missed, with an error in a change of 37% (45% among films), against a bar of 15% and 90% for predicting no change", "least_change_taken_as_resolved": "45%"}, "Tauc gap": {"bar": "missed, with an error in a change of 23%, against a bar of 9% and 39% for predicting no change", "least_change_taken_as_resolved": "26%"}, "mean bond length": {"bar": "missed, with an error in a change of 2.7% among films, against a bar of 2% and 22% for predicting no change", "least_change_taken_as_resolved": "4%"}, "mean coordination number": {"bar": "missed, with an error in a change of 13% (15% among films), against a bar of 10% and 69% for predicting no change", "least_change_taken_as_resolved": "17%"}}}, "atoms_in_the_cell": {"Al": 6, "N": 30, "O": 30, "Si": 30, "Sr": 6}, "density_g_per_cm3": 3.166, "youngs_modulus_gpa": 143.651, "mean_coordination": 4.595, "mean_bond_length_angstrom": 1.964, "formation_energy_ev_per_atom": -2.09, "bulk_modulus_gpa": 101.467, "shear_modulus_gpa": 56.822, "failures": [], "structure_from_the_learned_potential": {"cubic_cell_side_angstrom": 10.861, "positions_angstrom": {"Al": [[0.557, 9.17, 8.951], [0.051, 10.669, 6.442], [6.126, 5.851, 8.626], [9.214, 7.981, 2.318], [0.843, 8.383, 1.178], [7.431, 0.308, 1.458]], "N": [[2.722, 4.055, 4.768], [6.338, 10.419, 8.368], [0.013, 2.797, 4.786], [8.024, 2.301, 4.955], [5.894, 1.855, 6.9], [10.28, 4.134, 0.971], [4.201, 5.799, 8.921], [4.324, 6.154, 6.106], [5.453, 7.92, 8.022], [2.321, 10.819, 1.131], [8.124, 1.977, 1.911], [6.119, 1.822, 9.811], [1.794, 4.635, 10.001], [4.062, 9.991, 10.014], [3.883, 0.14, 6.558], [9.239, 3.569, 7.147], [3.939, 8.615, 1.717], [5.96, 8.639, 10.635], [1.491, 2.103, 2.987], [6.727, 6.302, 4.245], [5.595, 10.851, 1.632], [9.428, 6.268, 2.71], [7.031, 5.759, 7.004], [9.742, 8.7, 9.368], [1.393, 0.361, 5.303], [8.04, 10.616, 10.705], [5.832, 1.821, 3.835], [8.979, 4.928, 5.101], [7.721, 10.732, 3.3], [3.628, 10.661, 3.625]], "O": [[7.214, 6.368, 9.912], [2.343, 4.647, 7.329], [7.893, 3.793, 10.83], [7.868, 4.343, 2.625], [10.515, 2.934, 9.458], [8.483, 1.333, 8.592], [10.738, 1.259, 7.423], [6.346, 10.003, 5.741], [2.683, 7.77, 7.749], [9.345, 10.303, 5.767], [1.005, 4.907, 2.987], [9.533, 6.388, 7.494], [10.104, 9.161, 1.222], [0.64, 9.012, 7.083], [1.628, 8.671, 10.465], [2.663, 8.876, 5.296], [6.248, 4.013, 8.851], [5.777, 4.037, 5.308], [1.584, 2.315, 0.331], [8.167, 7.989, 0.827], [9.027, 8.637, 3.871], [5.92, 6.527, 1.471], [3.871, 3.051, 8.596], [1.48, 8.83, 2.721], [5.208, 4.05, 0.467], [10.295, 0.271, 3.497], [0.565, 6.652, 1.049], [1.635, 6.556, 5.722], [3.859, 2.045, 1.982], [1.46, 10.699, 9.167]], "Si": [[5.995, 5.656, 5.652], [8.637, 3.506, 1.395], [5.558, 0.054, 6.799], [6.352, 3.42, 10.465], [2.769, 5.313, 5.852], [10.738, 5.483, 1.992], [4.743, 0.915, 2.828], [3.016, 4.546, 8.838], [8.687, 5.244, 6.781], [0.553, 1.259, 4.109], [2.831, 9.665, 2.406], [6.322, 2.513, 5.387], [9.027, 9.257, 10.738], [7.568, 1.571, 3.487], [4.129, 6.989, 7.662], [9.083, 10.226, 4.149], [9.716, 2.288, 8.183], [8.205, 5.572, 3.73], [2.983, 10.505, 5.253], [9.367, 3.289, 5.425], [5.37, 9.196, 9.123], [4.869, 9.593, 0.697], [7.274, 0.604, 9.388], [0.671, 3.521, 10.613], [2.303, 1.621, 1.588], [2.445, 10.213, 10.358], [1.369, 3.603, 3.901], [1.841, 8.025, 6.375], [6.717, 7.25, 0.328], [5.452, 2.596, 8.379]], "Sr": [[3.515, 6.373, 0.469], [5.86, 8.723, 3.728], [2.221, 2.113, 6.985], [7.979, 8.496, 7.109], [9.757, 6.056, 9.76], [5.275, 4.362, 2.807]]}}, "structure_relaxed_by_dft": {"cubic_cell_side_angstrom": 10.843, "positions_angstrom": {"Al": [[0.571, 9.145, 8.928], [0.04, 10.65, 6.437], [6.117, 5.861, 8.602], [9.205, 7.969, 2.321], [0.847, 8.368, 1.171], [7.415, 0.3, 1.454]], "N": [[2.732, 4.027, 4.755], [6.331, 10.402, 8.355], [0.009, 2.792, 4.766], [8.011, 2.298, 4.949], [5.878, 1.85, 6.894], [10.266, 4.119, 0.978], [4.193, 5.789, 8.902], [4.31, 6.145, 6.091], [5.436, 7.902, 8.005], [2.324, 10.801, 1.128], [8.1, 1.974, 1.902], [6.112, 1.831, 9.802], [1.781, 4.646, 9.986], [4.061, 9.979, 9.996], [3.87, 0.129, 6.563], [9.228, 3.572, 7.14], [3.937, 8.596, 1.726], [5.942, 8.609, 10.619], [1.487, 2.089, 2.977], [6.712, 6.296, 4.23], [5.584, 10.832, 1.636], [9.419, 6.258, 2.706], [7.03, 5.772, 6.988], [9.737, 8.676, 9.351], [1.386, 0.355, 5.299], [8.027, 10.594, 10.687], [5.821, 1.813, 3.839], [8.961, 4.922, 5.09], [7.707, 10.705, 3.291], [3.616, 10.65, 3.628]], "O": [[7.217, 6.359, 9.888], [2.333, 4.64, 7.313], [7.884, 3.805, 10.809], [7.847, 4.339, 2.624], [10.497, 2.927, 9.453], [8.467, 1.342, 8.587], [10.71, 1.265, 7.402], [6.332, 9.983, 5.732], [2.648, 7.741, 7.734], [9.316, 10.288, 5.768], [1.023, 4.896, 2.976], [9.537, 6.387, 7.479], [10.097, 9.158, 1.228], [0.625, 8.994, 7.057], [1.63, 8.665, 10.441], [2.661, 8.85, 5.287], [6.231, 4.019, 8.825], [5.771, 4.036, 5.311], [1.597, 2.315, 0.321], [8.167, 7.975, 0.827], [9.012, 8.607, 3.887], [5.936, 6.518, 1.484], [3.856, 3.046, 8.587], [1.475, 8.812, 2.722], [5.2, 4.069, 0.465], [10.273, 0.258, 3.497], [0.564, 6.641, 1.041], [1.612, 6.53, 5.694], [3.857, 2.053, 1.982], [1.465, 10.686, 9.128]], "Si": [[5.988, 5.66, 5.644], [8.619, 3.499, 1.397], [5.548, 0.052, 6.794], [6.344, 3.432, 10.441], [2.761, 5.297, 5.83], [10.724, 5.473, 1.993], [4.735, 0.914, 2.828], [3.006, 4.542, 8.825], [8.68, 5.246, 6.767], [0.55, 1.25, 4.101], [2.827, 9.645, 2.411], [6.314, 2.511, 5.385], [9.025, 9.244, 10.722], [7.56, 1.565, 3.483], [4.106, 6.98, 7.646], [9.056, 10.201, 4.152], [9.697, 2.294, 8.172], [8.191, 5.571, 3.719], [2.973, 10.481, 5.253], [9.352, 3.289, 5.418], [5.362, 9.179, 9.105], [4.864, 9.574, 0.702], [7.262, 0.603, 9.377], [0.672, 3.518, 10.601], [2.304, 1.616, 1.582], [2.446, 10.211, 10.334], [1.37, 3.587, 3.893], [1.815, 7.999, 6.349], [6.722, 7.237, 0.326], [5.439, 2.59, 8.37]], "Sr": [[3.535, 6.367, 0.465], [5.843, 8.712, 3.735], [2.211, 2.107, 6.982], [7.962, 8.47, 7.092], [9.765, 6.022, 9.738], [5.252, 4.353, 2.807]]}}, "run_times": ["melt and quench on the learned potential PET-MAD-S 1.6 (with VASP's single points, to correct its pressure), 6 runs (99 to 102 atoms): 3,328 to 5,083 s each on 4 vCPUs (Intel Xeon).", "r²SCAN+rVV10 relaxation in VASP, 6 runs (99 to 102 atoms): 243 to 616 s each on 16 vCPUs (AMD EPYC, Intel Xeon).", "r²SCAN response to a field in VASP, 4 runs (99 to 102 atoms): 906 to 1,825 s each on 16 vCPUs (AMD EPYC, Intel Xeon).", "r²SCAN+rVV10 force constants in VASP, 4 runs (99 to 102 atoms): 517 to 710 s each on 16 vCPUs (AMD EPYC).", "r²SCAN+rVV10 elastic constants in VASP, 6 runs (99 to 102 atoms): 659 to 968 s each on 16 vCPUs (AMD EPYC, Intel Xeon).", "HSE06 levels in VASP, 4 runs (99 to 102 atoms): 120 to 142 s each on 16 vCPUs (AMD EPYC, Intel Xeon).", "r²SCAN optical spectrum in VASP, 4 runs (99 to 102 atoms): 522 to 853 s each on 16 vCPUs (AMD EPYC)."]}